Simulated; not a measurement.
{"formula": "CsK2LiCl4", "space_group": "Cmcm", "property": "band gap", "method": {"name": "HSE06, without phonons or spin–orbit coupling, but for the values that name the coupling", "program": "dft"}, "values": {"band_gap_eV": 6.47, "gap_type": "direct", "valence_top_at": "Γ", "conduction_bottom_at": "Γ", "least_direct_gap_eV": 6.47, "band_gap_with_spin_orbit_eV": 6.45}, "structure": {"cell": {"a": 4.317, "b": 14.953, "c": 14.996}, "sites": [["Cs", "4c", 0, 0.1001, 0.25], ["K", "8f", 0, 0.366, 0.0482], ["Li", "4c", 0, 0.8305, 0.25], ["Cl", "4a", 0, 0, 0], ["Cl", "4c", 0, 0.4123, 0.25], ["Cl", "8f", 0, 0.2626, 0.6264]], "relaxed_in": "r²SCAN+rVV10", "starting_structure": "a calculated one from the Alexandria database"}, "ground_state": {"method": "r²SCAN+rVV10", "program": "dft", "energy_above_hull_meV_per_atom": 17, "band_gap_eV": 5.7, "magnetic_order": "none"}, "notes_on_the_results": {"notes": ["The gap with spin–orbit coupling is HSE06's, less the 0.02 eV that the coupling takes from the gap in r²SCAN on this structure."], "on_the_method": {"known_error": "In our tests on 19 halides to which it gave over 6 eV, HSE06 was 2 eV narrower than the measured gap on average."}}, "run_times": {"this_property": ["HSE06 single point with band energies (16 atoms, 12 k-points, bands at 4 k-points): 26 s on 16 vCPUs (Intel Xeon).", "r²SCAN single point, 2 runs (16 atoms): 25 s (24 k-points) and 41 s (80 k-points) on 4 vCPUs (Intel Xeon).", "r²SCAN single point with band energies (16 atoms, 24 k-points, bands at 60 k-points): 17 s on 16 vCPUs (Intel Xeon).", "r²SCAN single point with band energies (16 atoms, 24 k-points, bands at 6 k-points): 14 s on 4 vCPUs (Intel Xeon).", "r²SCAN+SOC single point with band energies (16 atoms, 24 k-points, with a search for the band edges over many further k-points): 26 s on 16 vCPUs (Intel Xeon).", "Together these used 24 vCPU-minutes.", "Of these, the runs added for a study of the band edges with spin–orbit coupling (methods run: r²SCAN, r²SCAN+SOC) used 17 vCPU-minutes.", "A calculation may also rest on runs that weren't added for it."]}}